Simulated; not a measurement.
{"material": "amorphous Al₂O₃ on In₂AsP", "family": "amorphous insulators on silicon, germanium and other cubic channels", "design": {"channel": "In2AsP", "host": "Al", "guest": null, "share": 0.4, "nitrogen": 0}, "what": "one periodic stack of amorphous Al₂O₃ and In₂AsP(001), with two interfaces", "formula": "Al70In48As20O117P20", "method": "A stack is periodic, with two abrupt interfaces on In₂AsP(001), and has no native oxide, interlayer, hydrogen or fixed charge. Both of the channel's faces end in In. The insulator has just enough extra anions to take the electrons of the faces' cut bonds. The channel is an unstrained, ordered cell of eight atoms, and not a random alloy. The insulator was melted and quenched between the faces by the learned potential PET-MAD, with every mass set to 25 u, under restraints that keep the channel whole, its back bonds free of anions, the anions apart and the film unpolarised. Then r²SCAN relaxed it for up to about eight steps at one k-point, with the channel's inner planes held, and lined up the two sides by the potentials at their atoms. The insulator's edges are medians over 6 cells of the glass alone, which PET-MAD quenched and r²SCAN relaxed. They are from PBE0 with 1/ε∞ of exact exchange, in one snapshot of PET-MAD's zero-point and 300 K vibrations. The channel's edges are HSE06's at r²SCAN's lattice, with the valence edge raised as spin–orbit coupling raises r²SCAN's. The code is our DFT code, but for the channel's lattice and spin–orbit shift and the glass's ε∞, which are VASP's.", "check_against_measurements": {"summary": "This method failed its check, against internal photoemission from one group on 12 channels and photoemission from seven groups on silicon. Between channels, a change in the insulator's conduction edge over the channel's valence edge was 0.68 eV off (root mean square), where 0.5 was allowed and predicting no change gives 0.70. A change of insulator was 0.69 eV off for electrons, against 0.64, and 0.87 for holes, against 0.92. Without silica, both were about twice as far off as predicting no change. Against internal photoemission, the conduction edges of insulators other than silica lay 0.5 eV too low on silicon, on average, and 0.5 eV too high on germanium. Barriers for holes were 0.7 eV too high on average, and Al₂O₃'s and HfO₂'s on silicon 0.9 to 2.3 eV too high. Nine of the alloy channels weren't compared, SiGe among them. The channel's gap, which the barrier for electrons subtracts, is unchecked, as are the density, the permittivity and the bonds.", "properties": {}}, "caveats": ["The potential feels no long-range field, and it sets where the ions near the interface end up, and so the interface's dipole. Melting eight pairs again in r²SCAN moved their mean barriers by up to 0.7 eV, and the standard errors leave that out.", "A stack has a gap if r²SCAN gives it over 0.3 eV at its one k-point. The others are averaged in, and the mean is unsound if they are the majority.", "By our own rule, a cell is partly crystallised if its cations' strongest Bragg peak is over half a perfect crystal's. Glassy ones have 0.15 to 0.4 of it, and some lie between.", "The hybrid's gaps of these glasses can miss those of real films by about 2 eV either way. Silica's is 9.9 eV against a measured 8.9 (Afanas'ev and Stesmans, 2000)."], "this_stack": {"electron_barrier_ev": 2.802, "hole_barrier_ev": 3.704, "r2scan_gap_at_one_k_point_ev": 1.411}, "mean_of_all_stacks": {"electron_barrier_ev": 3.245, "hole_barrier_ev": 3.261, "percent_with_a_gap": 100.0}, "partly_crystallised": false, "strongest_bragg_peak_of_the_cations": 0.203, "mean_atom_of_the_channel_faces": {"bonds_to_insulator_anions": 2.25, "bonds_to_insulator_cations": 0.25, "bonds_along_the_face": 0.0, "share_with_under_four_bonds": 0.0}, "largest_force_left_ev_angstrom": 0.025, "quench_ps": 14.4, "structure_from_learned_potential": {"lattice_angstrom": [[12.012, 0.0, 0.0], [0.0, 12.012, 0.0], [0.0, 0.0, 32.431]], "sites_fractional": [["In", 0.0295, 0.0174, 0.4608], ["In", 0.259, 0.2808, 0.4634], ["In", 0.9959, 0.4943, 0.4633], ["In", 0.2201, 0.7348, 0.4552], ["In", 0.5273, 0.0575, 0.4602], ["In", 0.7648, 0.2662, 0.455], ["In", 0.4798, 0.5012, 0.4787], ["In", 0.7221, 0.7479, 0.4556], ["P", 0.1231, 0.3801, 0.4141], ["As", 0.3764, 0.1459, 0.4117], ["P", 0.1233, 0.8789, 0.412], ["As", 0.3791, 0.6225, 0.4189], ["P", 0.6221, 0.3933, 0.4214], ["As", 0.8828, 0.1201, 0.4149], ["P", 0.6116, 0.8903, 0.4172], ["As", 0.8726, 0.6293, 0.4181], ["In", 0.0086, 0.2506, 0.3696], ["In", 0.2526, 0.0063, 0.3695], ["In", 0.0015, 0.7499, 0.369], ["In", 0.2486, 0.5017, 0.3701], ["In", 0.5145, 0.2639, 0.3698], ["In", 0.7465, 0.999, 0.3699], ["In", 0.5015, 0.7502, 0.3706], ["In", 0.745, 0.5025, 0.3708], ["P", 0.125, 0.125, 0.3241], ["As", 0.375, 0.375, 0.3241], ["P", 0.125, 0.625, 0.3241], ["As", 0.375, 0.875, 0.3241], ["P", 0.625, 0.125, 0.3241], ["As", 0.875, 0.375, 0.3241], ["P", 0.625, 0.625, 0.3241], ["As", 0.875, 0.875, 0.3241], ["In", 0.004, 0.0, 0.2778], ["In", 0.246, 0.25, 0.2778], ["In", 0.004, 0.5, 0.2778], ["In", 0.246, 0.75, 0.2778], ["In", 0.504, 0.0, 0.2778], ["In", 0.746, 0.25, 0.2778], ["In", 0.504, 0.5, 0.2778], ["In", 0.746, 0.75, 0.2778], ["P", 0.125, 0.375, 0.2315], ["As", 0.375, 0.125, 0.2315], ["P", 0.125, 0.875, 0.2315], ["As", 0.375, 0.625, 0.2315], ["P", 0.625, 0.375, 0.2315], ["As", 0.875, 0.125, 0.2315], ["P", 0.625, 0.875, 0.2315], ["As", 0.875, 0.625, 0.2315], ["In", 0.004, 0.25, 0.1852], ["In", 0.246, 0.0, 0.1852], ["In", 0.004, 0.75, 0.1852], ["In", 0.246, 0.5, 0.1852], ["In", 0.504, 0.25, 0.1852], ["In", 0.746, 0.0, 0.1852], ["In", 0.504, 0.75, 0.1852], ["In", 0.746, 0.5, 0.1852], ["P", 0.125, 0.125, 0.1389], ["As", 0.375, 0.375, 0.1389], ["P", 0.125, 0.625, 0.1389], ["As", 0.375, 0.875, 0.1389], ["P", 0.625, 0.125, 0.1389], ["As", 0.875, 0.375, 0.1389], ["P", 0.625, 0.625, 0.1389], ["As", 0.875, 0.875, 0.1389], ["In", 0.0022, 0.0046, 0.0931], ["In", 0.2495, 0.2457, 0.0923], ["In", 0.0023, 0.5054, 0.0935], ["In", 0.2415, 0.7562, 0.092], ["In", 0.5035, 0.0041, 0.0923], ["In", 0.7419, 0.252, 0.0904], ["In", 0.5085, 0.4994, 0.0897], ["In", 0.752, 0.7438, 0.0932], ["P", 0.127, 0.3812, 0.0508], ["As", 0.3811, 0.1283, 0.0431], ["P", 0.1289, 0.8915, 0.0465], ["As", 0.375, 0.6358, 0.0453], ["P", 0.6346, 0.3806, 0.0406], ["As", 0.8769, 0.1283, 0.0446], ["P", 0.6397, 0.883, 0.0514], ["As", 0.8856, 0.6302, 0.044], ["In", 0.9982, 0.2729, 0.0034], ["In", 0.232, 0.0267, 0.9968], ["In", 0.01, 0.7693, 0.0005], ["In", 0.2653, 0.4841, 0.0057], ["In", 0.498, 0.2668, 0.9961], ["In", 0.7768, 0.9753, 0.0006], ["In", 0.5257, 0.7544, 0.0074], ["In", 0.7655, 0.5088, 0.9924], ["O", 0.4651, 0.2544, 0.7313], ["Al", 0.2614, 0.0743, 0.5202], ["Al", 0.8395, 0.4539, 0.7252], ["Al", 0.6392, 0.7209, 0.6853], ["O", 0.1337, 0.8469, 0.8767], ["O", 0.1898, 0.7344, 0.8064], ["O", 0.4393, 0.5318, 0.6009], ["Al", 0.6987, 0.3505, 0.8526], ["O", 0.1334, 0.1726, 0.9806], ["O", 0.5749, 0.8211, 0.9512], ["O", 0.1969, 0.7988, 0.5114], ["O", 0.3825, 0.3826, 0.9756], ["O", 0.767, 0.7127, 0.6572], ["Al", 0.6555, 0.6082, 0.8541], ["Al", 0.7647, 0.2644, 0.7529], ["O", 0.6774, 0.1932, 0.6069], ["O", 0.6659, 0.0413, 0.8756], ["O", 0.7579, 0.8273, 0.5158], ["O", 0.0914, 0.3411, 0.7076], ["Al", 0.498, 0.8651, 0.6152], ["O", 0.6172, 0.7931, 0.5845], ["Al", 0.1988, 0.9655, 0.8963], ["O", 0.1435, 0.5554, 0.7437], ["Al", 0.6877, 0.0161, 0.7718], ["O", 0.7387, 0.8163, 0.9068], ["Al", 0.1515, 0.8813, 0.8175], ["O", 0.607, 0.4748, 0.836], ["O", 0.4223, 0.3285, 0.4921], ["O", 0.8697, 0.8458, 0.5925], ["Al", 0.9988, 0.884, 0.6262], ["Al", 0.1038, 0.6808, 0.7675], ["O", 0.2728, 0.966, 0.9412], ["O", 0.9, 0.3215, 0.7438], ["O", 0.0331, 0.2949, 0.5587], ["O", 0.5533, 0.0068, 0.6235], ["O", 0.781, 0.5988, 0.9336], ["Al", 0.4918, 0.5985, 0.7239], ["O", 0.5488, 0.1909, 0.9414], ["O", 0.772, 0.2813, 0.5426], ["O", 0.0982, 0.1627, 0.7615], ["O", 0.3413, 0.5264, 0.8302], ["Al", 0.0707, 0.8784, 0.7109], ["Al", 0.88, 0.5915, 0.8948], ["Al", 0.9127, 0.6616, 0.6627], ["Al", 0.6197, 0.9757, 0.6765], ["Al", 0.9007, 0.3509, 0.9166], ["Al", 0.114, 0.8794, 0.5408], ["Al", 0.1102, 0.5651, 0.6157], ["O", 0.2909, 0.3503, 0.6828], ["Al", 0.3186, 0.1074, 0.8306], ["Al", 0.8492, 0.9194, 0.5445], ["O", 0.8764, 0.4144, 0.5879], ["O", 0.7661, 0.6487, 0.5709], ["Al", 0.9076, 0.358, 0.5335], ["O", 0.0025, 0.9028, 0.8134], ["O", 0.3561, 0.932, 0.6345], ["O", 0.5778, 0.7009, 0.823], ["Al", 0.4569, 0.4481, 0.8478], ["O", 0.2238, 0.2176, 0.8311], ["O", 0.9795, 0.7894, 0.6676], ["Al", 0.8105, 0.0993, 0.6147], ["O", 0.5687, 0.5934, 0.6751], ["O", 0.5793, 0.6514, 0.8967], ["O", 0.4432, 0.3804, 0.8952], ["O", 0.9069, 0.9868, 0.8874], ["O", 0.9014, 0.55, 0.6952], ["Al", 0.4977, 0.7576, 0.8689], ["O", 0.3764, 0.7726, 0.5882], ["Al", 0.2225, 0.6361, 0.7036], ["Al", 0.4775, 0.2288, 0.8948], ["O", 0.7595, 0.0265, 0.6595], ["O", 0.3606, 0.7367, 0.8662], ["O", 0.428, 0.1697, 0.6454], ["O", 0.7733, 0.769, 0.7816], ["O", 0.7116, 0.3223, 0.7988], ["Al", 0.3154, 0.3744, 0.9246], ["O", 0.6122, 0.6528, 0.4967], ["O", 0.443, 0.1138, 0.8586], ["Al", 0.0082, 0.2328, 0.7257], ["O", 0.9649, 0.7019, 0.78], ["Al", 0.8347, 0.0239, 0.7085], ["Al", 0.8772, 0.8566, 0.9136], ["Al", 0.2153, 0.0677, 0.7472], ["O", 0.2699, 0.0901, 0.6986], ["O", 0.2206, 0.3983, 0.8758], ["O", 0.9465, 0.7295, 0.8967], ["O", 0.2267, 0.9746, 0.5571], ["O", 0.2775, 0.204, 0.5444], ["Al", 0.6336, 0.9242, 0.9145], ["Al", 0.4318, 0.2206, 0.5319], ["Al", 0.7524, 0.325, 0.599], ["O", 0.1155, 0.8378, 0.5942], ["O", 0.9087, 0.3402, 0.4792], ["O", 0.6762, 0.4424, 0.6126], ["Al", 0.4231, 0.3639, 0.7645], ["O", 0.3577, 0.6314, 0.7193], ["O", 0.2013, 0.5873, 0.5717], ["O", 0.8817, 0.3758, 0.9707], ["Al", 0.1688, 0.3407, 0.6562], ["O", 0.0983, 0.3673, 0.8003], ["O", 0.8335, 0.1994, 0.9125], ["Al", 0.5557, 0.0159, 0.8409], ["Al", 0.1491, 0.4117, 0.7502], ["O", 0.6216, 0.2515, 0.8765], ["O", 0.1562, 0.6176, 0.8777], ["O", 0.9312, 0.9177, 0.7297], ["O", 0.5257, 0.8975, 0.8757], ["O", 0.6366, 0.634, 0.9866], ["Al", 0.7549, 0.7636, 0.6068], ["O", 0.7004, 0.9395, 0.7237], ["O", 0.6719, 0.1368, 0.4846], ["O", 0.7795, 0.5321, 0.7689], ["Al", 0.3516, 0.6286, 0.5746], ["Al", 0.6885, 0.1486, 0.9135], ["Al", 0.8816, 0.557, 0.5732], ["Al", 0.2687, 0.6508, 0.8437], ["Al", 0.6272, 0.7842, 0.7827], ["O", 0.572, 0.8333, 0.6628], ["O", 0.1977, 0.3956, 0.5143], ["Al", 0.3918, 0.3876, 0.6076], ["O", 0.0673, 0.4294, 0.631], ["O", 0.2034, 0.4605, 0.9466], ["O", 0.578, 0.1096, 0.7884], ["O", 0.3431, 0.0898, 0.7766], ["Al", 0.0942, 0.7305, 0.9048], ["O", 0.1129, 0.7127, 0.9567], ["O", 0.9833, 0.4886, 0.9037], ["O", 0.1951, 0.6148, 0.6531], ["O", 0.785, 0.0464, 0.5603], ["O", 0.3615, 0.5791, 0.5217], ["Al", 0.3805, 0.0444, 0.6689], ["Al", 0.1823, 0.3092, 0.5578], ["O", 0.0982, 0.9603, 0.6657], ["O", 0.2825, 0.3841, 0.767], ["Al", 0.1605, 0.1968, 0.9278], ["O", 0.9766, 0.1478, 0.8381], ["O", 0.7676, 0.126, 0.7424], ["Al", 0.9858, 0.3165, 0.6111], ["O", 0.5193, 0.4781, 0.7557], ["O", 0.8035, 0.4079, 0.8808], ["Al", 0.0409, 0.092, 0.6531], ["Al", 0.2558, 0.3689, 0.8236], ["Al", 0.2644, 0.876, 0.5976], ["Al", 0.6685, 0.7219, 0.5387], ["O", 0.7079, 0.3798, 0.7243], ["O", 0.8968, 0.8759, 0.9677], ["O", 0.426, 0.3316, 0.8171], ["O", 0.0928, 0.2207, 0.6369], ["O", 0.594, 0.9171, 0.7981], ["Al", 0.1285, 0.4882, 0.9014], ["O", 0.5483, 0.1291, 0.5498], ["O", 0.1559, 0.9381, 0.7583], ["O", 0.497, 0.0319, 0.7055], ["Al", 0.9194, 0.0099, 0.834], ["O", 0.3022, 0.2271, 0.9189], ["O", 0.1043, 0.0779, 0.903], ["O", 0.3974, 0.0854, 0.502], ["Al", 0.6575, 0.4449, 0.7732], ["O", 0.6964, 0.0268, 0.949], ["O", 0.4828, 0.3826, 0.6528], ["O", 0.2403, 0.9879, 0.8417], ["O", 0.8016, 0.6157, 0.8468], ["O", 0.1386, 0.5922, 0.4783], ["Al", 0.963, 0.1334, 0.8964], ["O", 0.4656, 0.2905, 0.5789], ["O", 0.9854, 0.9324, 0.5208], ["O", 0.9541, 0.1231, 0.6962], ["Al", 0.8389, 0.6442, 0.7952], ["Al", 0.216, 0.5394, 0.5193], ["O", 0.1619, 0.1091, 0.4828], ["O", 0.952, 0.0289, 0.6167], ["Al", 0.6917, 0.1516, 0.5397], ["Al", 0.5609, 0.4947, 0.6351], ["O", 0.8141, 0.9799, 0.7991], ["O", 0.0301, 0.2676, 0.9134], ["O", 0.2491, 0.3629, 0.6026], ["Al", 0.0863, 0.2218, 0.8122], ["O", 0.9367, 0.5115, 0.5259], ["O", 0.8665, 0.2376, 0.6237], ["Al", 0.534, 0.1558, 0.6045], ["Al", 0.4134, 0.281, 0.6808], ["O", 0.1397, 0.7509, 0.7215], ["Al", 0.4724, 0.1139, 0.7512], ["Al", 0.6677, 0.7013, 0.9383], ["O", 0.9672, 0.6196, 0.6118], ["Al", 0.8945, 0.8582, 0.7779], ["O", 0.5892, 0.7095, 0.7372]]}, "structure_after_r2scan": {"lattice_angstrom": [[12.012, 0.0, 0.0], [0.0, 12.012, 0.0], [0.0, 0.0, 32.431]], "sites_fractional": [["In", 0.0231, 0.0061, 0.462], ["In", 0.2565, 0.2705, 0.4651], ["In", 0.9915, 0.4831, 0.465], ["In", 0.2158, 0.7242, 0.457], ["In", 0.5235, 0.0463, 0.4607], ["In", 0.7602, 0.2561, 0.4554], ["In", 0.4782, 0.4917, 0.4798], ["In", 0.7182, 0.7382, 0.4569], ["P", 0.1219, 0.373, 0.4155], ["As", 0.3744, 0.1402, 0.4128], ["P", 0.1221, 0.8715, 0.4131], ["As", 0.3775, 0.6162, 0.4206], ["P", 0.6201, 0.3872, 0.4225], ["As", 0.8811, 0.1135, 0.4153], ["P", 0.61, 0.8822, 0.4179], ["As", 0.8717, 0.6235, 0.4198], ["In", 0.0063, 0.247, 0.37], ["In", 0.2492, 0.0025, 0.3702], ["In", 0.9984, 0.7462, 0.3695], ["In", 0.2456, 0.4984, 0.3711], ["In", 0.5112, 0.2601, 0.3704], ["In", 0.7432, 0.995, 0.3703], ["In", 0.4973, 0.7452, 0.371], ["In", 0.743, 0.4994, 0.3716], ["P", 0.125, 0.125, 0.3241], ["As", 0.375, 0.375, 0.3241], ["P", 0.125, 0.625, 0.3241], ["As", 0.375, 0.875, 0.3241], ["P", 0.625, 0.125, 0.3241], ["As", 0.875, 0.375, 0.3241], ["P", 0.625, 0.625, 0.3241], ["As", 0.875, 0.875, 0.3241], ["In", 0.004, 0.0, 0.2778], ["In", 0.246, 0.25, 0.2778], ["In", 0.004, 0.5, 0.2778], ["In", 0.246, 0.75, 0.2778], ["In", 0.504, 0.0, 0.2778], ["In", 0.746, 0.25, 0.2778], ["In", 0.504, 0.5, 0.2778], ["In", 0.746, 0.75, 0.2778], ["P", 0.125, 0.375, 0.2315], ["As", 0.375, 0.125, 0.2315], ["P", 0.125, 0.875, 0.2315], ["As", 0.375, 0.625, 0.2315], ["P", 0.625, 0.375, 0.2315], ["As", 0.875, 0.125, 0.2315], ["P", 0.625, 0.875, 0.2315], ["As", 0.875, 0.625, 0.2315], ["In", 0.004, 0.25, 0.1852], ["In", 0.246, 0.0, 0.1852], ["In", 0.004, 0.75, 0.1852], ["In", 0.246, 0.5, 0.1852], ["In", 0.504, 0.25, 0.1852], ["In", 0.746, 0.0, 0.1852], ["In", 0.504, 0.75, 0.1852], ["In", 0.746, 0.5, 0.1852], ["P", 0.125, 0.125, 0.1389], ["As", 0.375, 0.375, 0.1389], ["P", 0.125, 0.625, 0.1389], ["As", 0.375, 0.875, 0.1389], ["P", 0.625, 0.125, 0.1389], ["As", 0.875, 0.375, 0.1389], ["P", 0.625, 0.625, 0.1389], ["As", 0.875, 0.875, 0.1389], ["In", 0.0011, 0.0049, 0.0931], ["In", 0.2493, 0.2448, 0.0922], ["In", 0.002, 0.5048, 0.0937], ["In", 0.2415, 0.7545, 0.0926], ["In", 0.5031, 0.0039, 0.093], ["In", 0.7417, 0.2507, 0.0905], ["In", 0.506, 0.4995, 0.0896], ["In", 0.7524, 0.7422, 0.0932], ["P", 0.1223, 0.3764, 0.0509], ["As", 0.3774, 0.1229, 0.0435], ["P", 0.1258, 0.8866, 0.0474], ["As", 0.3689, 0.6308, 0.045], ["P", 0.629, 0.376, 0.0411], ["As", 0.8725, 0.1238, 0.0444], ["P", 0.6363, 0.88, 0.0523], ["As", 0.8808, 0.6239, 0.044], ["In", 0.9942, 0.267, 0.0033], ["In", 0.2288, 0.0191, 0.9979], ["In", 0.0064, 0.7629, 0.0023], ["In", 0.2573, 0.4799, 0.005], ["In", 0.4916, 0.261, 0.9967], ["In", 0.7724, 0.9688, 0.0011], ["In", 0.5204, 0.7506, 0.0093], ["In", 0.7587, 0.4998, 0.9936], ["O", 0.4537, 0.2368, 0.7333], ["Al", 0.2574, 0.0598, 0.5208], ["Al", 0.8305, 0.4366, 0.7269], ["Al", 0.6308, 0.7029, 0.6871], ["O", 0.1214, 0.8317, 0.8793], ["O", 0.179, 0.7191, 0.8086], ["O", 0.4335, 0.5139, 0.6023], ["Al", 0.6867, 0.3345, 0.8532], ["O", 0.1278, 0.1623, 0.9823], ["O", 0.5619, 0.8091, 0.9517], ["O", 0.1892, 0.7829, 0.5138], ["O", 0.374, 0.375, 0.9765], ["O", 0.7588, 0.6943, 0.6588], ["Al", 0.644, 0.5912, 0.8563], ["Al", 0.7536, 0.2468, 0.754], ["O", 0.6709, 0.1767, 0.6096], ["O", 0.6552, 0.0264, 0.8768], ["O", 0.752, 0.8122, 0.5177], ["O", 0.081, 0.3238, 0.7091], ["Al", 0.4914, 0.8473, 0.6164], ["O", 0.6105, 0.7747, 0.5861], ["Al", 0.188, 0.9499, 0.8981], ["O", 0.1337, 0.5387, 0.7461], ["Al", 0.6764, 0.998, 0.773], ["O", 0.7301, 0.8029, 0.9095], ["Al", 0.1395, 0.8657, 0.8192], ["O", 0.5949, 0.4584, 0.838], ["O", 0.421, 0.3164, 0.4936], ["O", 0.8625, 0.8287, 0.5942], ["Al", 0.9912, 0.8673, 0.6278], ["Al", 0.0937, 0.6642, 0.7697], ["O", 0.2644, 0.9546, 0.9424], ["O", 0.8896, 0.3037, 0.7457], ["O", 0.0279, 0.2782, 0.5601], ["O", 0.5465, 0.9885, 0.6244], ["O", 0.7681, 0.5829, 0.9342], ["Al", 0.4816, 0.5815, 0.7253], ["O", 0.5396, 0.1799, 0.9428], ["O", 0.7669, 0.2653, 0.5443], ["O", 0.0886, 0.1448, 0.7628], ["O", 0.3331, 0.5146, 0.832], ["Al", 0.0582, 0.8592, 0.7121], ["Al", 0.8692, 0.5768, 0.8962], ["Al", 0.9055, 0.644, 0.6645], ["Al", 0.6112, 0.9576, 0.6777], ["Al", 0.8885, 0.3357, 0.9175], ["Al", 0.1073, 0.8671, 0.5423], ["Al", 0.1042, 0.5476, 0.6173], ["O", 0.2818, 0.3305, 0.6852], ["Al", 0.3078, 0.0898, 0.832], ["Al", 0.8435, 0.904, 0.5464], ["O", 0.8703, 0.3979, 0.5894], ["O", 0.7606, 0.6318, 0.5722], ["Al", 0.903, 0.343, 0.5351], ["O", 0.9899, 0.8856, 0.8158], ["O", 0.3486, 0.9148, 0.636], ["O", 0.5666, 0.6845, 0.8252], ["Al", 0.4451, 0.4331, 0.8491], ["O", 0.2117, 0.1991, 0.8324], ["O", 0.9711, 0.7726, 0.6693], ["Al", 0.8022, 0.0828, 0.6165], ["O", 0.5595, 0.5757, 0.677], ["O", 0.5685, 0.637, 0.8989], ["O", 0.4334, 0.3656, 0.8965], ["O", 0.896, 0.9721, 0.8892], ["O", 0.8935, 0.5328, 0.6972], ["Al", 0.4866, 0.7424, 0.871], ["O", 0.3708, 0.7559, 0.5899], ["Al", 0.2127, 0.6198, 0.7059], ["Al", 0.4669, 0.214, 0.8959], ["O", 0.7506, 0.0094, 0.6611], ["O", 0.3489, 0.7237, 0.8693], ["O", 0.4217, 0.1514, 0.6468], ["O", 0.7624, 0.7514, 0.7836], ["O", 0.6982, 0.3058, 0.7995], ["Al", 0.3057, 0.3607, 0.9258], ["O", 0.6079, 0.6381, 0.4974], ["O", 0.4319, 0.098, 0.8602], ["Al", 0.9978, 0.2153, 0.7272], ["O", 0.9547, 0.6846, 0.7821], ["Al", 0.8245, 0.006, 0.7101], ["Al", 0.8688, 0.8424, 0.9155], ["Al", 0.2053, 0.0486, 0.7486], ["O", 0.2626, 0.0718, 0.7006], ["O", 0.21, 0.3819, 0.8764], ["O", 0.9368, 0.7134, 0.8999], ["O", 0.2231, 0.96, 0.5581], ["O", 0.2729, 0.1908, 0.5442], ["Al", 0.6236, 0.9108, 0.9156], ["Al", 0.4285, 0.2056, 0.5326], ["Al", 0.7463, 0.3075, 0.6008], ["O", 0.109, 0.8249, 0.5958], ["O", 0.9027, 0.3292, 0.4808], ["O", 0.6694, 0.4237, 0.615], ["Al", 0.4106, 0.347, 0.7659], ["O", 0.3479, 0.6162, 0.7214], ["O", 0.1968, 0.5703, 0.5738], ["O", 0.8724, 0.3652, 0.9716], ["Al", 0.1614, 0.3221, 0.6578], ["O", 0.0859, 0.3494, 0.8018], ["O", 0.823, 0.1845, 0.9143], ["Al", 0.5451, 0.9997, 0.842], ["Al", 0.1371, 0.3947, 0.7518], ["O", 0.6102, 0.2352, 0.877], ["O", 0.1464, 0.6022, 0.8795], ["O", 0.9203, 0.8999, 0.7317], ["O", 0.5165, 0.8821, 0.8766], ["O", 0.6336, 0.6305, 0.9899], ["Al", 0.7478, 0.746, 0.6083], ["O", 0.6911, 0.9211, 0.725], ["O", 0.6687, 0.1256, 0.4849], ["O", 0.7691, 0.5147, 0.7704], ["Al", 0.3467, 0.6119, 0.5762], ["Al", 0.6776, 0.1346, 0.9145], ["Al", 0.8763, 0.5407, 0.575], ["Al", 0.2592, 0.6371, 0.8458], ["Al", 0.6161, 0.7663, 0.7844], ["O", 0.5637, 0.8152, 0.6643], ["O", 0.1923, 0.3824, 0.516], ["Al", 0.3859, 0.3697, 0.6085], ["O", 0.0614, 0.4115, 0.6322], ["O", 0.1919, 0.4448, 0.9473], ["O", 0.5673, 0.0922, 0.79], ["O", 0.3329, 0.0712, 0.7784], ["Al", 0.085, 0.7143, 0.9071], ["O", 0.1072, 0.6986, 0.959], ["O", 0.9722, 0.4734, 0.9041], ["O", 0.1852, 0.5972, 0.6557], ["O", 0.7785, 0.0309, 0.5619], ["O", 0.357, 0.5648, 0.5233], ["Al", 0.3722, 0.0267, 0.6704], ["Al", 0.1769, 0.294, 0.5588], ["O", 0.0881, 0.9437, 0.6682], ["O", 0.2702, 0.3675, 0.7688], ["Al", 0.1509, 0.1821, 0.9292], ["O", 0.9651, 0.1313, 0.8397], ["O", 0.757, 0.1082, 0.7441], ["Al", 0.9795, 0.299, 0.6124], ["O", 0.5083, 0.46, 0.7569], ["O", 0.7919, 0.3904, 0.8815], ["Al", 0.0315, 0.0746, 0.655], ["Al", 0.2449, 0.3491, 0.8248], ["Al", 0.2587, 0.8602, 0.5984], ["Al", 0.6632, 0.7056, 0.5399], ["O", 0.6989, 0.3629, 0.7251], ["O", 0.8914, 0.8666, 0.9691], ["O", 0.4115, 0.3161, 0.8188], ["O", 0.0849, 0.2024, 0.6387], ["O", 0.5826, 0.8994, 0.7991], ["Al", 0.1175, 0.4715, 0.9017], ["O", 0.5456, 0.1138, 0.5505], ["O", 0.1453, 0.9205, 0.7611], ["O", 0.4888, 0.0146, 0.7069], ["Al", 0.9068, 0.9935, 0.8357], ["O", 0.2927, 0.2133, 0.9207], ["O", 0.0932, 0.0627, 0.9053], ["O", 0.394, 0.0698, 0.5031], ["Al", 0.6469, 0.4278, 0.7733], ["O", 0.6853, 0.0141, 0.9503], ["O", 0.4734, 0.3655, 0.6546], ["O", 0.2286, 0.9714, 0.8436], ["O", 0.7901, 0.6005, 0.8485], ["O", 0.1359, 0.5793, 0.4794], ["Al", 0.9521, 0.1179, 0.8982], ["O", 0.4593, 0.2714, 0.5806], ["O", 0.9788, 0.9195, 0.5226], ["O", 0.9435, 0.1058, 0.6979], ["Al", 0.8284, 0.6268, 0.7969], ["Al", 0.2113, 0.5263, 0.5206], ["O", 0.1572, 0.0946, 0.4839], ["O", 0.9432, 0.0117, 0.6186], ["Al", 0.6881, 0.136, 0.5399], ["Al", 0.5536, 0.4764, 0.637], ["O", 0.8019, 0.9622, 0.8009], ["O", 0.0194, 0.2528, 0.9156], ["O", 0.2434, 0.3433, 0.6044], ["Al", 0.0742, 0.2042, 0.8134], ["O", 0.9351, 0.4969, 0.5282], ["O", 0.8603, 0.2208, 0.6251], ["Al", 0.5284, 0.1376, 0.6057], ["Al", 0.4049, 0.2623, 0.6822], ["O", 0.1296, 0.7341, 0.7238], ["Al", 0.4616, 0.0961, 0.7526], ["Al", 0.6574, 0.6895, 0.9398], ["O", 0.9611, 0.6022, 0.614], ["Al", 0.8829, 0.8412, 0.7799], ["O", 0.58, 0.691, 0.739]]}, "definitions": "The barrier for holes is the channel's valence edge less the insulator's, and that for electrons is the insulator's conduction edge less the channel's. By our own rule, the glass's valence edge passes over one filled level for every 20 anions, which in oxides usually puts it 0.2 to 0.7 eV under the highest, and with nitrogen can put it further. Its conduction edge passes over up to as many empty levels that are spread over fewer than ten atoms.", "run_times": ["r²SCAN and HSE06 on the channel's crystal in our DFT code (8 atoms): 118 s on 16 vCPUs (AMD EPYC).", "melt, quench and vibrations of the glass with PET-MAD, 6 runs (125 atoms): 1,840 to 2,189 s each on 4 vCPUs (Intel Xeon).", "r²SCAN relaxation of the glass in our DFT code, 6 runs (125 atoms): 111 to 282 s each on 16 vCPUs (AMD EPYC, Intel Xeon).", "levels of the glass in our DFT code, once with HSE06 and twice with dielectric-dependent PBE0, 6 runs (125 atoms): 141 to 354 s each on 16 vCPUs (AMD EPYC, Intel Xeon).", "melt and quench of the insulator on the channel with PET-MAD, 10 runs (275 atoms): 788 to 2,687 s each on 16 vCPUs (AMD EPYC, Intel Xeon).", "r²SCAN relaxation of the stack in our DFT code, 10 runs (275 atoms): 160 to 617 s each on 16 vCPUs (AMD EPYC, Intel Xeon)."]}